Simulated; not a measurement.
{"series": "A free film of Hf0.5Zr0.5O2, 6 layers of cations thick, with 4 in each, at its crystal's own lattice, doped with 1 × (2 Nd for Hf and 1 O vacancy) in the cell", "what_changes": "the phase and its face", "about": "These values are gathered from the members' own records, and the series may have further members that aren't given here. A pair of members is compared in the methods that have both. The methods disagree on it if two put it in opposite orders, each by more than any stated margin, and it's otherwise too close to tell if one is within that margin. Signs are counted likewise. A percentage is null where the mean size is within the margin. Agreement between methods doesn't show that they're right.", "quantities": [{"quantity": "the segregation energy from the middle to the top layer, in eV for each atom of the first-named dopant", "methods_and_checks": ["Single points, in VASP unless another code is named, on r²SCAN+rVV10 structures that the learned potential PET-MAD searched, at 0 K with static nuclei. One-shot HSE06 is HSE06's energy and levels on r²SCAN+rVV10's orbitals, without self-consistency. Each member is in the lowest form that was found to keep its phase and its dopants' depth, and their sites in those needn't be alike. r²SCAN+rVV10's segregation energies, against 4 estimated from annealed surfaces (Y in ZrO2 and Al2O3, Ca in MgO and Mg in Al2O3): 143% off on average (our mark is 50%), and 3 are too large in size; 4 of 4 have the right sign. This missed our marks. Their trends across dopants, and the solution energies, are unchecked. A search with twice the effort, from another seed, found a lower form, by over 0.05 eV a cell, in 3 of 35 of the dopants' depths that keep their phase. The largest gain was 1.05 eV a cell, or 70% of their mean solution energy."], "members": [{"member": "monoclinic (P2₁/c), (-111)", "note": "Its record lists doubts. With the dopants in the second layer, the O vacancy has ended at or partly at the top face, so the values there include its own segregation.", "r²SCAN+rVV10": -1.334, "r²SCAN": -1.311, "PBEsol": -1.257, "LDA": -1.29, "one-shot HSE06": -1.3}, {"member": "monoclinic (P2₁/c), (001)", "note": "Its record lists doubts.", "r²SCAN+rVV10": -0.951, "r²SCAN": -0.904, "PBEsol": -0.898, "LDA": -0.999, "one-shot HSE06": -0.867}, {"member": "polar orthorhombic (Pca2₁), (001), with 2 × (OH⁻ added on the polarisation's positive face and H⁺ added on its negative one)", "note": "Its record lists doubts. With the dopants in the middle, the bonds of a face's layer change by 0.49 Å, though the film passes our mark, so the values that count from it include that rearrangement. Its top is the polarisation's negative face.", "r²SCAN+rVV10": -0.628, "r²SCAN": -0.584, "PBEsol": -0.479, "LDA": -0.507, "one-shot HSE06": -0.511}, {"member": "polar orthorhombic (Pca2₁), (100)", "note": "Its record lists doubts.", "r²SCAN+rVV10": -0.952, "r²SCAN": -0.914, "PBEsol": -0.828, "LDA": -0.863, "one-shot HSE06": -0.862}, {"member": "tetragonal (P4₂/nmc), (101)", "note": "The film leaves its phase with the dopants in the middle, so no value here counts from that. The undoped film may have such a lower form too, whether or not its own record has found one, so this doesn't show that the dopants cause it."}], "agreement": {"margin": 0.03, "all methods": {"on_each_member's_sign": {"agree": 4, "disagree": 0}, "on_each_pair's_order": {"agree": 5, "disagree": 0, "too_close_to_tell": 1}}, "r²SCAN against r²SCAN+rVV10": {"on_each_member's_sign": {"agree": 4, "disagree": 0}, "on_each_pair's_order": {"agree": 5, "disagree": 0, "too_close_to_tell": 1}, "mean_difference": 0.038, "mean_absolute_difference_as_percent_of_the_mean_size": 3.9, "mean_absolute_difference_in_changes_between_members_as_percent_of_their_mean_size": 3.7}, "PBEsol against r²SCAN+rVV10": {"on_each_member's_sign": {"agree": 4, "disagree": 0}, "on_each_pair's_order": {"agree": 5, "disagree": 0, "too_close_to_tell": 1}, "mean_difference": 0.101, "mean_absolute_difference_as_percent_of_the_mean_size": 10.4, "mean_absolute_difference_in_changes_between_members_as_percent_of_their_mean_size": 15.8}, "LDA against r²SCAN+rVV10": {"on_each_member's_sign": {"agree": 4, "disagree": 0}, "on_each_pair's_order": {"agree": 5, "disagree": 0, "too_close_to_tell": 1}, "mean_difference": 0.0515, "mean_absolute_difference_as_percent_of_the_mean_size": 7.8, "mean_absolute_difference_in_changes_between_members_as_percent_of_their_mean_size": 26.1}, "one-shot HSE06 against r²SCAN+rVV10": {"on_each_member's_sign": {"agree": 4, "disagree": 0}, "on_each_pair's_order": {"agree": 5, "disagree": 0, "too_close_to_tell": 1}, "mean_difference": 0.0812, "mean_absolute_difference_as_percent_of_the_mean_size": 8.4, "mean_absolute_difference_in_changes_between_members_as_percent_of_their_mean_size": 12.0}}}, {"quantity": "the segregation energy from the middle to the second layer, in eV for each atom of the first-named dopant", "methods_and_checks": ["Single points, in VASP unless another code is named, on r²SCAN+rVV10 structures that the learned potential PET-MAD searched, at 0 K with static nuclei. One-shot HSE06 is HSE06's energy and levels on r²SCAN+rVV10's orbitals, without self-consistency. Each member is in the lowest form that was found to keep its phase and its dopants' depth, and their sites in those needn't be alike. r²SCAN+rVV10's segregation energies, against 4 estimated from annealed surfaces (Y in ZrO2 and Al2O3, Ca in MgO and Mg in Al2O3): 143% off on average (our mark is 50%), and 3 are too large in size; 4 of 4 have the right sign. This missed our marks. Their trends across dopants, and the solution energies, are unchecked. A search with twice the effort, from another seed, found a lower form, by over 0.05 eV a cell, in 3 of 35 of the dopants' depths that keep their phase. The largest gain was 1.05 eV a cell, or 70% of their mean solution energy."], "members": [{"member": "monoclinic (P2₁/c), (-111)", "note": "Its record lists doubts. With the dopants in the second layer, the O vacancy has ended at or partly at the top face, so the values there include its own segregation.", "r²SCAN+rVV10": -0.462, "r²SCAN": -0.412, "PBEsol": -0.447, "LDA": -0.554, "one-shot HSE06": -0.436}, {"member": "monoclinic (P2₁/c), (001)", "note": "Its record lists doubts.", "r²SCAN+rVV10": -0.683, "r²SCAN": -0.687, "PBEsol": -0.72, "LDA": -0.726, "one-shot HSE06": -0.728}, {"member": "polar orthorhombic (Pca2₁), (100)", "note": "Its record lists doubts.", "r²SCAN+rVV10": -0.623, "r²SCAN": -0.634, "PBEsol": -0.67, "LDA": -0.675, "one-shot HSE06": -0.718}, {"member": "tetragonal (P4₂/nmc), (101)", "note": "The film leaves its phase with the dopants in the middle, so no value here counts from that. The undoped film may have such a lower form too, whether or not its own record has found one, so this doesn't show that the dopants cause it."}], "agreement": {"margin": 0.03, "all methods": {"on_each_member's_sign": {"agree": 3, "disagree": 0}, "on_each_pair's_order": {"agree": 2, "disagree": 0, "too_close_to_tell": 1}}, "r²SCAN against r²SCAN+rVV10": {"on_each_member's_sign": {"agree": 3, "disagree": 0}, "on_each_pair's_order": {"agree": 3, "disagree": 0}, "mean_difference": 0.0117, "mean_absolute_difference_as_percent_of_the_mean_size": 3.7, "mean_absolute_difference_in_changes_between_members_as_percent_of_their_mean_size": 27.6}, "PBEsol against r²SCAN+rVV10": {"on_each_member's_sign": {"agree": 3, "disagree": 0}, "on_each_pair's_order": {"agree": 3, "disagree": 0}, "mean_difference": -0.023, "mean_absolute_difference_as_percent_of_the_mean_size": 5.6, "mean_absolute_difference_in_changes_between_members_as_percent_of_their_mean_size": 28.1}, "LDA against r²SCAN+rVV10": {"on_each_member's_sign": {"agree": 3, "disagree": 0}, "on_each_pair's_order": {"agree": 3, "disagree": 0}, "mean_difference": -0.0623, "mean_absolute_difference_as_percent_of_the_mean_size": 10.6, "mean_absolute_difference_in_changes_between_members_as_percent_of_their_mean_size": 22.2}, "one-shot HSE06 against r²SCAN+rVV10": {"on_each_member's_sign": {"agree": 3, "disagree": 0}, "on_each_pair's_order": {"agree": 2, "disagree": 0, "too_close_to_tell": 1}, "mean_difference": -0.038, "mean_absolute_difference_as_percent_of_the_mean_size": 9.4, "mean_absolute_difference_in_changes_between_members_as_percent_of_their_mean_size": 54.8}}}, {"quantity": "the segregation energy from the second to the top layer, in eV for each atom of the first-named dopant", "methods_and_checks": ["Single points, in VASP unless another code is named, on r²SCAN+rVV10 structures that the learned potential PET-MAD searched, at 0 K with static nuclei. One-shot HSE06 is HSE06's energy and levels on r²SCAN+rVV10's orbitals, without self-consistency. Each member is in the lowest form that was found to keep its phase and its dopants' depth, and their sites in those needn't be alike. r²SCAN+rVV10's segregation energies, against 4 estimated from annealed surfaces (Y in ZrO2 and Al2O3, Ca in MgO and Mg in Al2O3): 143% off on average (our mark is 50%), and 3 are too large in size; 4 of 4 have the right sign. This missed our marks. Their trends across dopants, and the solution energies, are unchecked. A search with twice the effort, from another seed, found a lower form, by over 0.05 eV a cell, in 3 of 35 of the dopants' depths that keep their phase. The largest gain was 1.05 eV a cell, or 70% of their mean solution energy."], "members": [{"member": "monoclinic (P2₁/c), (-111)", "note": "Its record lists doubts. With the dopants in the second layer, the O vacancy has ended at or partly at the top face, so the values there include its own segregation.", "r²SCAN+rVV10": -0.871, "r²SCAN": -0.899, "PBEsol": -0.81, "LDA": -0.736, "one-shot HSE06": -0.864}, {"member": "monoclinic (P2₁/c), (001)", "note": "Its record lists doubts.", "r²SCAN+rVV10": -0.268, "r²SCAN": -0.217, "PBEsol": -0.178, "LDA": -0.274, "one-shot HSE06": -0.14}, {"member": "polar orthorhombic (Pca2₁), (100)", "note": "Its record lists doubts.", "r²SCAN+rVV10": -0.329, "r²SCAN": -0.28, "PBEsol": -0.158, "LDA": -0.188, "one-shot HSE06": -0.143}, {"member": "tetragonal (P4₂/nmc), (101)", "note": "The film leaves its phase with the dopants in the middle, so no value here counts from that. The undoped film may have such a lower form too, whether or not its own record has found one, so this doesn't show that the dopants cause it.", "r²SCAN+rVV10": -0.471, "r²SCAN": -0.434, "PBEsol": -0.385, "LDA": -0.443, "one-shot HSE06": -0.409}], "agreement": {"margin": 0.03, "all methods": {"on_each_member's_sign": {"agree": 4, "disagree": 0}, "on_each_pair's_order": {"agree": 5, "disagree": 1}}, "r²SCAN against r²SCAN+rVV10": {"on_each_member's_sign": {"agree": 4, "disagree": 0}, "on_each_pair's_order": {"agree": 6, "disagree": 0}, "mean_difference": 0.0272, "mean_absolute_difference_as_percent_of_the_mean_size": 8.5, "mean_absolute_difference_in_changes_between_members_as_percent_of_their_mean_size": 12.8}, "PBEsol against r²SCAN+rVV10": {"on_each_member's_sign": {"agree": 4, "disagree": 0}, "on_each_pair's_order": {"agree": 5, "disagree": 0, "too_close_to_tell": 1}, "mean_difference": 0.102, "mean_absolute_difference_as_percent_of_the_mean_size": 21.0, "mean_absolute_difference_in_changes_between_members_as_percent_of_their_mean_size": 17.1}, "LDA against r²SCAN+rVV10": {"on_each_member's_sign": {"agree": 4, "disagree": 0}, "on_each_pair's_order": {"agree": 5, "disagree": 1}, "mean_difference": 0.0745, "mean_absolute_difference_as_percent_of_the_mean_size": 16.0, "mean_absolute_difference_in_changes_between_members_as_percent_of_their_mean_size": 28.1}, "one-shot HSE06 against r²SCAN+rVV10": {"on_each_member's_sign": {"agree": 4, "disagree": 0}, "on_each_pair's_order": {"agree": 5, "disagree": 0, "too_close_to_tell": 1}, "mean_difference": 0.0958, "mean_absolute_difference_as_percent_of_the_mean_size": 19.8, "mean_absolute_difference_in_changes_between_members_as_percent_of_their_mean_size": 30.9}}}, {"quantity": "the solution energy in the middle, against the dopants' and the host's own compounds, in eV for each atom of the first-named dopant", "methods_and_checks": ["Single points, in VASP unless another code is named, on r²SCAN+rVV10 structures that the learned potential PET-MAD searched, at 0 K with static nuclei. One-shot HSE06 is HSE06's energy and levels on r²SCAN+rVV10's orbitals, without self-consistency. Each member is in the lowest form that was found to keep its phase and its dopants' depth, and their sites in those needn't be alike. r²SCAN+rVV10's segregation energies, against 4 estimated from annealed surfaces (Y in ZrO2 and Al2O3, Ca in MgO and Mg in Al2O3): 143% off on average (our mark is 50%), and 3 are too large in size; 4 of 4 have the right sign. This missed our marks. Their trends across dopants, and the solution energies, are unchecked. A search with twice the effort, from another seed, found a lower form, by over 0.05 eV a cell, in 3 of 35 of the dopants' depths that keep their phase. The largest gain was 1.05 eV a cell, or 70% of their mean solution energy."], "members": [{"member": "monoclinic (P2₁/c), (-111)", "note": "Its record lists doubts. With the dopants in the second layer, the O vacancy has ended at or partly at the top face, so the values there include its own segregation.", "r²SCAN+rVV10": 0.865, "r²SCAN": 0.858, "PBEsol": 0.781, "LDA": 0.739, "one-shot HSE06": 0.763}, {"member": "monoclinic (P2₁/c), (001)", "note": "Its record lists doubts.", "r²SCAN+rVV10": 0.403, "r²SCAN": 0.414, "PBEsol": 0.363, "LDA": 0.31, "one-shot HSE06": 0.367}, {"member": "polar orthorhombic (Pca2₁), (001), with 2 × (OH⁻ added on the polarisation's positive face and H⁺ added on its negative one)", "note": "Its record lists doubts. With the dopants in the middle, the bonds of a face's layer change by 0.49 Å, though the film passes our mark, so the values that count from it include that rearrangement. Its top is the polarisation's negative face.", "r²SCAN+rVV10": 0.037, "r²SCAN": -0.003, "PBEsol": -0.069, "LDA": -0.086, "one-shot HSE06": -0.113}, {"member": "polar orthorhombic (Pca2₁), (100)", "note": "Its record lists doubts.", "r²SCAN+rVV10": 0.74, "r²SCAN": 0.729, "PBEsol": 0.601, "LDA": 0.555, "one-shot HSE06": 0.671}, {"member": "tetragonal (P4₂/nmc), (101)", "note": "The film leaves its phase with the dopants in the middle, so no value here counts from that. The undoped film may have such a lower form too, whether or not its own record has found one, so this doesn't show that the dopants cause it."}], "agreement": {"margin": 0.03, "all methods": {"on_each_member's_sign": {"agree": 3, "disagree": 1}, "on_each_pair's_order": {"agree": 6, "disagree": 0}}, "r²SCAN against r²SCAN+rVV10": {"on_each_member's_sign": {"agree": 3, "disagree": 0, "too_close_to_tell": 1}, "on_each_pair's_order": {"agree": 6, "disagree": 0}, "mean_difference": -0.0118, "mean_absolute_difference_as_percent_of_the_mean_size": 3.4, "mean_absolute_difference_in_changes_between_members_as_percent_of_their_mean_size": 5.6}, "PBEsol against r²SCAN+rVV10": {"on_each_member's_sign": {"agree": 3, "disagree": 1}, "on_each_pair's_order": {"agree": 6, "disagree": 0}, "mean_difference": -0.0922, "mean_absolute_difference_as_percent_of_the_mean_size": 18.0, "mean_absolute_difference_in_changes_between_members_as_percent_of_their_mean_size": 11.3}, "LDA against r²SCAN+rVV10": {"on_each_member's_sign": {"agree": 3, "disagree": 1}, "on_each_pair's_order": {"agree": 6, "disagree": 0}, "mean_difference": -0.132, "mean_absolute_difference_as_percent_of_the_mean_size": 25.8, "mean_absolute_difference_in_changes_between_members_as_percent_of_their_mean_size": 9.9}, "one-shot HSE06 against r²SCAN+rVV10": {"on_each_member's_sign": {"agree": 3, "disagree": 1}, "on_each_pair's_order": {"agree": 6, "disagree": 0}, "mean_difference": -0.0892, "mean_absolute_difference_as_percent_of_the_mean_size": 17.5, "mean_absolute_difference_in_changes_between_members_as_percent_of_their_mean_size": 13.3}}}, {"quantity": "the solution energy in the top layer, against the dopants' and the host's own compounds, in eV for each atom of the first-named dopant", "methods_and_checks": ["Single points, in VASP unless another code is named, on r²SCAN+rVV10 structures that the learned potential PET-MAD searched, at 0 K with static nuclei. One-shot HSE06 is HSE06's energy and levels on r²SCAN+rVV10's orbitals, without self-consistency. Each member is in the lowest form that was found to keep its phase and its dopants' depth, and their sites in those needn't be alike. r²SCAN+rVV10's segregation energies, against 4 estimated from annealed surfaces (Y in ZrO2 and Al2O3, Ca in MgO and Mg in Al2O3): 143% off on average (our mark is 50%), and 3 are too large in size; 4 of 4 have the right sign. This missed our marks. Their trends across dopants, and the solution energies, are unchecked. A search with twice the effort, from another seed, found a lower form, by over 0.05 eV a cell, in 3 of 35 of the dopants' depths that keep their phase. The largest gain was 1.05 eV a cell, or 70% of their mean solution energy."], "members": [{"member": "monoclinic (P2₁/c), (-111)", "note": "Its record lists doubts. With the dopants in the second layer, the O vacancy has ended at or partly at the top face, so the values there include its own segregation.", "r²SCAN+rVV10": -0.469, "r²SCAN": -0.453, "PBEsol": -0.476, "LDA": -0.551, "one-shot HSE06": -0.537}, {"member": "monoclinic (P2₁/c), (001)", "note": "Its record lists doubts.", "r²SCAN+rVV10": -0.547, "r²SCAN": -0.49, "PBEsol": -0.535, "LDA": -0.689, "one-shot HSE06": -0.5}, {"member": "polar orthorhombic (Pca2₁), (001), with 2 × (OH⁻ added on the polarisation's positive face and H⁺ added on its negative one)", "note": "Its record lists doubts. With the dopants in the middle, the bonds of a face's layer change by 0.49 Å, though the film passes our mark, so the values that count from it include that rearrangement. Its top is the polarisation's negative face.", "r²SCAN+rVV10": -0.59, "r²SCAN": -0.587, "PBEsol": -0.549, "LDA": -0.593, "one-shot HSE06": -0.624}, {"member": "polar orthorhombic (Pca2₁), (100)", "note": "Its record lists doubts.", "r²SCAN+rVV10": -0.212, "r²SCAN": -0.185, "PBEsol": -0.227, "LDA": -0.308, "one-shot HSE06": -0.191}, {"member": "tetragonal (P4₂/nmc), (101)", "note": "The film leaves its phase with the dopants in the middle, so no value here counts from that. The undoped film may have such a lower form too, whether or not its own record has found one, so this doesn't show that the dopants cause it.", "r²SCAN+rVV10": -1.064, "r²SCAN": -1.072, "PBEsol": -1.038, "LDA": -1.109, "one-shot HSE06": -1.155}], "agreement": {"margin": 0.03, "all methods": {"on_each_member's_sign": {"agree": 5, "disagree": 0}, "on_each_pair's_order": {"agree": 8, "disagree": 2}}, "r²SCAN against r²SCAN+rVV10": {"on_each_member's_sign": {"agree": 5, "disagree": 0}, "on_each_pair's_order": {"agree": 10, "disagree": 0}, "mean_difference": 0.019, "mean_absolute_difference_as_percent_of_the_mean_size": 3.9, "mean_absolute_difference_in_changes_between_members_as_percent_of_their_mean_size": 8.4}, "PBEsol against r²SCAN+rVV10": {"on_each_member's_sign": {"agree": 5, "disagree": 0}, "on_each_pair's_order": {"agree": 9, "disagree": 0, "too_close_to_tell": 1}, "mean_difference": 0.0114, "mean_absolute_difference_as_percent_of_the_mean_size": 3.5, "mean_absolute_difference_in_changes_between_members_as_percent_of_their_mean_size": 7.9}, "LDA against r²SCAN+rVV10": {"on_each_member's_sign": {"agree": 5, "disagree": 0}, "on_each_pair's_order": {"agree": 9, "disagree": 1}, "mean_difference": -0.0736, "mean_absolute_difference_as_percent_of_the_mean_size": 12.8, "mean_absolute_difference_in_changes_between_members_as_percent_of_their_mean_size": 18.0}, "one-shot HSE06 against r²SCAN+rVV10": {"on_each_member's_sign": {"agree": 5, "disagree": 0}, "on_each_pair's_order": {"agree": 9, "disagree": 1}, "mean_difference": -0.025, "mean_absolute_difference_as_percent_of_the_mean_size": 9.1, "mean_absolute_difference_in_changes_between_members_as_percent_of_their_mean_size": 20.0}}}, {"quantity": "the change in the top's vacuum level over the bottom's, with the dopants in the top layer, in eV", "methods_and_checks": [{"for": ["monoclinic (P2₁/c), (-111)", "monoclinic (P2₁/c), (001)", "polar orthorhombic (Pca2₁), (100)", "tetragonal (P4₂/nmc), (101)"], "about": "Single points, in VASP unless another code is named, on r²SCAN+rVV10 structures that the learned potential PET-MAD searched, at 0 K with static nuclei. One-shot HSE06 is HSE06's energy and levels on r²SCAN+rVV10's orbitals, without self-consistency. Each member is in the lowest form that was found to keep its phase and its dopants' depth, and their sites in those needn't be alike. It hasn't been checked against measurements. A search with twice the effort, from another seed, found a lower form, by over 0.05 eV a cell, in 3 of 35 of the dopants' depths that keep their phase. The largest gain was 1.05 eV a cell, or 70% of their mean solution energy. A doped film often has several nearly tied forms, and which is lowest can change the vacuum's step by 1 eV, or as much as its whole size."}, {"for": ["polar orthorhombic (Pca2₁), (001), with 2 × (OH⁻ added on the polarisation's positive face and H⁺ added on its negative one)"], "about": "Single points, in VASP unless another code is named, on r²SCAN+rVV10 structures that the learned potential PET-MAD searched, at 0 K with static nuclei. One-shot HSE06 is HSE06's energy and levels on r²SCAN+rVV10's orbitals, without self-consistency. Each member is in the lowest form that was found to keep its phase and its dopants' depth, and their sites in those needn't be alike. It hasn't been checked against measurements. A search with twice the effort, from another seed, found a lower form, by over 0.05 eV a cell, in 3 of 35 of the dopants' depths that keep their phase. The largest gain was 1.05 eV a cell, or 70% of their mean solution energy. With hydrogen on the faces, the levels depend on which of several nearly tied arrangements is lowest. In 33 of our first 94 watered films with several forms, those within 0.1 eV of each other differed by over 0.5 eV in the vacuum's step, and by up to 1.9 eV, or 30% of an ionisation energy. A doped film often has several nearly tied forms, and which is lowest can change the vacuum's step by 1 eV, or as much as its whole size."}], "members": [{"member": "monoclinic (P2₁/c), (-111)", "note": "Its record lists doubts. With the dopants in the second layer, the O vacancy has ended at or partly at the top face, so the values there include its own segregation.", "r²SCAN+rVV10": -1.36, "r²SCAN": -1.36, "PBEsol": -1.32, "LDA": -1.32}, {"member": "monoclinic (P2₁/c), (001)", "note": "Its record lists doubts. "}, {"member": "polar orthorhombic (Pca2₁), (001), with 2 × (OH⁻ added on the polarisation's positive face and H⁺ added on its negative one)", "note": "Its record lists doubts. With the dopants in the middle, the bonds of a face's layer change by 0.49 Å, though the film passes our mark, so the values that count from it include that rearrangement. Its top is the polarisation's negative face.", "r²SCAN+rVV10": -0.39, "r²SCAN": -0.39, "PBEsol": -0.38, "LDA": -0.39}, {"member": "polar orthorhombic (Pca2₁), (100)", "note": "Its record lists doubts.", "r²SCAN+rVV10": -1.69, "r²SCAN": -1.7, "PBEsol": -1.63, "LDA": -1.63}, {"member": "tetragonal (P4₂/nmc), (101)", "note": "The film leaves its phase with the dopants in the middle, so no value here counts from that. The undoped film may have such a lower form too, whether or not its own record has found one, so this doesn't show that the dopants cause it.", "r²SCAN+rVV10": -0.26, "r²SCAN": -0.26, "PBEsol": -0.28, "LDA": -0.3}]}]}